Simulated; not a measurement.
{"property": "migration barrier, by several methods", "host": "LaAlO3", "host_structure": "rhombohedral", "defect": "interstitial Ni", "charge": 1, "unpaired_electrons": 1, "definition": "The highest point of the lowest path that was found on which the guest can travel without end in at least one direction, counted from the defect's lowest form (a form is a relaxed local minimum), at a fixed charge and spin. As for diffusion in equilibrium, the path needn't pass through that form, though a guest that starts there has to get out of it first. The guest may take a host atom's site while that atom stays beside it (within 3.3 Å for the lowest form, unless the path has a lower one, and about 4.7 Å on the way, or 0.3 Å more in the larger cell). It leaves out the energy to form the defect, and any trapping at others. That path is r²SCAN's, for travel in all three dimensions, to within about 0.05 eV. A rough first look in r²SCAN tried the charges +2, +1 and 0. This one was taken as the lowest of those over part of the gap. It needn't be the stable one at a given Fermi level.", "in_every_method": "The structures are r²SCAN's, in fixed supercells on the host's r²SCAN lattice, and the other methods' values are at those. A method shares the doubts of those that it builds on. There is no zero-point, thermal or spin–orbit term, and the two functionals have no added dispersion term. The number of unpaired electrons is held. A charged cell has a uniform background, and no correction, which would nearly cancel in a barrier.", "check_against_measurements": "The only measured barriers of interstitials in oxides were of H, Li and He in TiO₂, SnO₂ and In₂O₃. The methods agreed far better with each other than with those. The search can miss a lower form or path, which no later method would mend, and a measured barrier can include trapping or be along a harder direction.", "methods": [{"method": "r²SCAN", "program": "dft", "how": "Plane-wave PAW DFT, on the host's r²SCAN lattice, with the supercell fixed and all atoms free. Forms were relaxed from many starts and joined by climbing-image elastic bands, in r²SCAN at 420 eV, in 80 sites with one mean-value k-point. The search then went on from its low forms and hops in 270 sites with the Γ point. In all it took 87 relaxations and 52 bands in r²SCAN. r²SCAN's barrier is from single points on the deciding structures, at 520 eV with one mean-value k-point. Those runs were made earlier, and aren't among the times below.", "known_error": "It missed 5 measured barriers in oxides by 0.42 eV on average (at worst 1.16 too low).", "barrier_eV": 2.03}, {"method": "HSE06", "program": "dft", "how": "r²SCAN's value, plus the change from r²SCAN to HSE06 in self-consistent single points, in 80 sites at 520 eV with one mean-value k-point.", "known_error": "It missed 5 measured barriers in oxides by 0.44 eV on average (at worst 1.17 too low).", "barrier_eV": 1.99}, {"method": "RPA+ on r²SCAN's orbitals", "program": "dft", "how": "r²SCAN's value, plus the change from r²SCAN to exact exchange with random-phase correlation and a local short-range correction, evaluated once on r²SCAN's orbitals. That is for the whole cell of 80 sites at 500 eV, without the cores' correlation, at the one k-point (½, ½, 0).", "known_error": "It missed 5 measured barriers in oxides by 0.47 eV on average (at worst 1.16 too low). Another k-point moved its change by up to 0.24 eV in a test with a small gap, and by 0.03 or less in four others.", "barrier_eV": 2.09, "each_run_with_its_scf": ["18.0 minutes on 32 vCPUs, with 24 GiB", "17.2 minutes on 32 vCPUs, with 24 GiB"]}, {"method": "RPA+ on HSE06's orbitals", "program": "dft", "how": "HSE06's value, plus the change from HSE06 to exact exchange with random-phase correlation and a local short-range correction, evaluated once on HSE06's orbitals. That is for the whole cell of 80 sites at 500 eV, without the cores' correlation, at the one k-point (½, ½, 0).", "known_error": "It missed 5 measured barriers in oxides by 0.47 eV on average (at worst 1.16 too low). Other k-points moved its change by up to 0.05 eV in five hops in Si and Ge.", "barrier_eV": 2.17, "each_run_with_its_scf": ["22.7 minutes on 32 vCPUs, with 36 GiB", "23.9 minutes on 32 vCPUs, with 36 GiB"]}, {"method": "CCSD(T) embedded in RPA+", "program": "dft", "how": "The value in RPA+ on HSE06's orbitals, plus the change when coupled cluster with singles, doubles and perturbative triples replaces it for 57 electrons on and around 1 Ni and 5 O, in the same cell and at the same k-point. It keeps about 8 to 11 virtual natural orbitals for each occupied one, with an MP2 correction for more. The rest of the crystal stays in RPA+.", "known_error": "It missed 5 measured barriers in oxides by 0.46 eV on average (at worst 1.13 too low). A larger region or more virtual orbitals moved it by up to 0.03 eV in five simple closed-shell hops.", "doubts": ["Some of these results are doubtful; see the notes after them."], "barrier_eV": 2.15, "each_run_with_its_scf_and_rpa": ["62.1 minutes on 60 vCPUs, with 93 GiB", "72.9 minutes on 60 vCPUs, with 94 GiB"], "notes_on_the_results": {"doubts": ["The program warned of embedding_open_shell_cut, as given below."]}}], "warnings_in_those_runs": {"correlation_precision": "With these settings, the correlated method runs partly below double precision.", "embedding_open_shell_cut": "Energy differences, such as spin gaps, can be wrong by several tenths of an eV."}, "structures": {"about": "r²SCAN's places in the smaller cell, in Å, of the atoms near the change, at the minimum and then at the saddle, where like atoms are paired by nearness. The saddle needn't lie beside the minimum, so the arrows needn't show a single hop, and an atom's periodic image may be nearer to the guest than the place that is shown. A star marks CCSD(T)'s region.", "unit_cell_ang": [[5.368, 0.0, 0.0], [-2.684, 4.649, 0.0], [0.0, 0.0, 13.11]], "supercell_ang": [[5.368, 3.099, 8.74], [-5.368, 3.099, 8.74], [0.0, -6.198, 8.74]], "atoms": ["Ni* 0.00 0.00 0.00 → 0.24 -0.02 1.64", "O* 1.38 -0.69 1.20 → 1.77 -0.86 1.21", "O* -0.15 0.01 3.31 → -0.24 -0.15 3.46", "O* -1.38 -0.86 1.08 → -1.33 -0.91 1.07", "O* 1.38 0.86 -1.08 → 1.28 0.81 -0.98", "O* -1.38 0.69 -1.20 → -1.38 0.73 -1.15", "Al 0.00 -1.56 2.20 → -0.13 -1.98 2.36", "La -0.01 1.94 1.35 → -0.07 2.02 0.94", "La 0.01 -1.94 -1.35 → 0.01 -1.55 -1.10", "Al 0.00 1.56 -2.20 → 0.01 1.53 -2.18", "Al -2.71 0.00 0.00 → -2.68 0.01 0.01", "Al 2.71 0.00 0.00 → 2.76 0.05 -0.04", "O 1.38 2.27 3.28 → 1.27 2.18 3.10", "La 2.68 0.01 3.28 → 2.76 0.01 3.33", "O 1.33 -2.26 3.32 → 1.20 -2.42 3.43", "Al 0.00 1.55 4.43 → 0.00 1.56 4.35", "O 0.15 -3.09 1.03 → 0.15 -3.12 1.05", "O 2.82 1.59 1.08 → 2.86 1.62 1.01", "O -2.52 1.59 1.08 → -2.57 1.60 1.05", "O 2.53 -1.59 -1.08 → 2.56 -1.54 -1.11", "O -0.15 3.09 -1.03 → -0.14 3.18 -1.13"]}, "run_times": ["r²SCAN single point, in the DFT code, 2 runs (81 atoms): 14 to 15 s each on 16 vCPUs (AMD EPYC).", "HSE06 single point, in the DFT code, 2 runs (81 atoms): 82 to 99 s each on 16 vCPUs (AMD EPYC).", "RPA+ single point on r²SCAN's orbitals, in the DFT code, 2 runs (81 atoms): 1,031 to 1,082 s each on 32 vCPUs (AMD EPYC).", "RPA+ single point on HSE06's orbitals, in the DFT code, 2 runs (81 atoms): 1,364 to 1,437 s each on 32 vCPUs (AMD EPYC).", "CCSD(T) within RPA+ single point on HSE06's orbitals, in the DFT code, 2 runs (81 atoms): 3,730 to 4,376 s each on 60 vCPUs (Intel Xeon)."]}